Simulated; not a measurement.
{"formula": "Co7P4", "space_group": "P-6m2", "property": "altermagnetism and spin splitting", "method": {"name": "r²SCAN", "program": "dft", "known_error": "Its classing of a given order agreed with a second analysis for all 137 antiferromagnets in our tests, so it is as sure as the calculated order and structure."}, "notes": ["The remaining notes are on the crystal's structure and ground state.", "r²SCAN puts the magnetic metals Cr, Fe and Co too low in energy beside many of their compounds, so one that has been made can seem unstable, most of all where that element is among its competing phases.", "r²SCAN can give a metal moments that are too large, or that the real one lacks, and can choose the wrong order."], "caution": "The crystal's structure or ground state is in some doubt; see the notes after the results.", "values": {"is_altermagnet": false, "largest_spin_moment_within_a_sphere_μB": 1.82}, "structure": {"cell": {"a": 6.505, "c": 3.256}, "sites": [["Co", "1a", 0, 0, 0], ["Co", "3j", 0.5362, 0.4638, 0], ["Co", "3k", 0.1973, 0.8027, 0.5], ["P", "1c", "1/3", "2/3", 0], ["P", "3k", 0.8195, 0.1805, 0.5]], "relaxed_in": "r²SCAN", "starting_structure": "a calculated one from the Alexandria database"}, "ground_state": {"method": "r²SCAN", "program": "dft", "energy_above_hull_meV_per_atom": 69, "magnetic_order": "antiferromagnetic"}, "notes_on_the_results": {"notes": ["In the calculated order, spins are parallel out to 2.55 Å, and opposed in all of the Co1–Co1 pairs at 3.26 Å and in all of the Co2–Co2 pairs at 3.26 Å. An element's sites are numbered as they come in the structure. The real crystal's pattern can be another.", "It isn't an altermagnet, since a translation takes one spin's atoms to the other's, which makes the two spins' bands the same at every k-point. None of the orders that were searched is one.", "The remaining notes are on the crystal's structure and ground state.", "In its magnetic order, a distortion strains the crystal by up to 0.7% and shifts atoms by up to 0.04 Å, which is averaged out in the structure that is given."]}}